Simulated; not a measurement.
{"formula": "CsHS2O6F2", "space_group": "C2/c", "property": "refractive index and optical absorption", "method": {"name": "r²SCAN by independent particles, moved to HSE06's gap, without excitons, local fields, phonons or spin–orbit coupling", "program": "dft", "known_error": "In our tests on 54 crystals with direct gaps over 1.2 eV, it missed the refractive index measured below the gap by 3% on average, while Abbe numbers were about a quarter too high, and absorption near the edge was often only half the measured."}, "notes": ["The onsets share the error of HSE06's gap. In our tests on 19 crystals other than halides to which it gave over 6 eV, HSE06 missed the measured gap, mostly an edge of absorption, by 0.65 eV on average, and was usually too narrow.", "The remaining notes are on the crystal's structure and ground state.", "The gap in r²SCAN is typically 20 to 30% too narrow, by our tests."], "structure": {"cell": {"a": 13.642, "b": 7.655, "c": 9.483, "beta": 129.38}, "sites": [["Cs", "4e", 0, 0.1156, 0.25], ["H", "4c", 0.25, 0.25, 0], ["S", "8f", 0.1711, 0.3474, 0.7179], ["O", "8f", 0.0768, 0.2142, 0.6455], ["O", "8f", 0.2193, 0.3853, 0.6245], ["O", "8f", 0.2263, 0.1641, 0.0811], ["F", "8f", 0.1015, 0.4784, 0.2015]], "relaxed_in": "r²SCAN", "starting_structure": "a calculated one from the Materials Project"}, "values": {"refractive_index_at_long_wavelengths": 1.49, "electronic_permittivity": 2.23, "refractive_index_at_589_nm": 1.5, "refractive_index_at_589_nm_by_polarisation": {"along b": 1.49, "nearly perpendicular to the bc plane": 1.49, "at 6° from c": 1.53}, "birefringence_at_long_wavelengths": 0.04, "birefringence_at_589_nm": 0.042, "abbe_number": 85, "onset_of_direct_absorption_at_1_per_μm_eV": 8.93, "onset_above_band_gap_eV": 1.13, "onset_of_direct_absorption_at_10_per_μm_eV": 9.96, "direct_absorption_at_589_nm_per_μm": 0, "efficiency_of_an_ideal_solar_cell_0.5_μm_thick_by_direct_absorption_percent": 0.0}, "ground_state": {"method": "r²SCAN", "program": "dft", "energy_above_hull_meV_per_atom": 0, "magnetic_order": "none"}, "notes_on_the_results": {"notes": ["Every transition is moved up by 1.16 eV, which makes the least direct gap 7.82 eV, as in HSE06. That is also its band gap, to within 0.02 eV.", "The transition across r²SCAN's least direct gap, at Γ, is forbidden or nearly so: its Kane energy 2|p|²/m is under 0.01 eV. The first transition at that point whose mean Kane energy is 1 eV or more lies 1.93 eV higher.", "Direct absorption that is under 1 per μm, but can still matter in a thick piece, begins at the least direct gap of 7.82 eV.", "Some polarisation reaches 1 per μm at 8.89 eV, and at 8.99 eV all of them do, a spread of 0.09 eV. The first polarisation lies at 22° from a and the last along b, 90° apart.", "Up to 15 eV, the mean ε₂, smoothed, has peaks of 3.5 at 10.9 eV and 3.3 at 11.5 eV."]}, "run_times": {"this_property": ["HSE06 single point with band energies (24 atoms, 16 k-points, bands at 5 k-points): 26 s on 16 vCPUs (AMD EPYC).", "r²SCAN single point with independent-particle optics, 2 runs (24 atoms, 45 k-points): 29 s (1 k-point for the optics, 58 empty bands) and 8.9 min (90 empty bands) on 4 vCPUs (AMD EPYC).", "Together these used 44 vCPU-minutes."]}}